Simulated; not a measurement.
{"formula": "ScPt", "space_group": "Pm-3m", "property": "relaxed structure and formation energy", "method": {"name": "r²SCAN", "program": "our DFT code", "known_error": "On alloys and other crystals with few anions or none in our tests, it missed measured formation enthalpies by 0.05 eV per atom and volumes by 1.5% on average."}, "notes": ["A learned potential took the relaxation's first steps, and DFT finished it. No distortion of lower symmetry was looked for, except any that an order of spins or orbitals brings, so the crystal may be unstable against one.", "The values with spin–orbit coupling rest on a further run, with no atom moved. All the others leave it out. In our tests on six compounds, our DFT code and VASP differed by 0.01 eV per atom on average in the coupling's effect on the formation energy.", "The hull is built from a list of measured and predicted phases of these elements, in the same method. Most of those were relaxed by a learned potential and then loosely by DFT, which in a few left the potential's cell as it was.", "In our tests the cohesive energies of 22 transition metals missed by 0.4 eV per atom on average, and a compound carries its elements' errors in proportion.", "The states at the Fermi level are averaged over about 0.1 eV.", "The formation energy is relative to hcp Sc (ferromagnetic in r²SCAN, unlike the real metal; the moments lower it by about 40 meV per atom) and fcc Pt.", "A real form can lie above another if it is made at high pressure or temperature. DFT can also misrank two forms, as r²SCAN puts rutile above anatase, and hcp Co above bcc."], "values": {"formation_energy_eV_per_atom": -1.304, "energy_above_hull_meV_per_atom": 15, "cohesive_energy_eV_per_atom": 6.16, "band_gap_eV": 0.0, "states_at_fermi_level_per_eV_per_atom": 0.54, "unenhanced_sommerfeld_coefficient_mJ_per_K2_per_mol_of_atoms": 1.28, "density_g_per_cm3": 11.25, "volume_Å3_per_atom": 17.72, "magnetic_order": "none", "formation_energy_with_spin_orbit_eV_per_atom": -1.278, "band_gap_with_spin_orbit_eV": 0.0, "states_at_fermi_level_with_spin_orbit_per_eV_per_atom": 0.51, "dimensions_of_bonding": 3, "is_polar": false, "nearest_neighbours_Å": {"Sc–Pt": 2.84}, "neighbours": {"Sc": "8 Pt at 2.84 Å and 6 Sc at 3.28 Å", "Pt": "8 Sc at 2.84 Å and 6 Pt at 3.28 Å"}, "lowest_mixture_of_other_formulas": [{"formula": "Sc6Pt5", "space_group": "Immm", "share_of_atoms": 0.611, "formation_energy_eV_per_atom": -1.22, "structure_is_from": "Alexandria"}, {"formula": "Sc3Pt4", "space_group": "R-3", "share_of_atoms": 0.389, "formation_energy_eV_per_atom": -1.272, "structure_is_by_analogy": true}], "energy_above_that_mixture_meV_per_atom": -64}, "measured": ["Measured at an unlisted temperature: a = 3.268 Å (Physical Review, Section A 137, 119, 1965; COD 1523662). The relaxed volume is 1.6% larger.", "The measured enthalpy of formation is −1.086 ± 0.056 eV per atom, by direct synthesis calorimetry, taken here to be of the form with space group Pm-3m (Selhaoui and Kleppa, Journal of Alloys and Compounds, 1993).", "A measured enthalpy of formation is usually for about 298 K, and from the elements in their standard states. It includes zero-point motion and the heat that the compound and its elements take up from 0 K, which a calculated formation energy leaves out.", "Measured: Sommerfeld coefficient 1.32 mJ/(K²·mol of atoms) (CsCl type).", "Measured: band gap 0 eV (CsCl type, a metal, no gap).", "Measured: formation enthalpy -209.6 kJ/mol.", "Measured: volume 17.45 Å³/atom (diffraction).", "Measured: volume 17.48 Å³/atom (diffraction)."], "structure": {"cell": {"a": 3.285}, "sites": [["Sc", "1a", 0, 0, 0], ["Pt", "1b", 0.5, 0.5, 0.5]], "relaxed_in": "r²SCAN", "before_relaxation": {"source": "a measured one from the Crystallography Open Database", "space_group": "Pm-3m", "cell": {"a": 3.268}, "sites": [["Sc", "1a", 0, 0, 0], ["Pt", "1b", 0.5, 0.5, 0.5]]}}, "notes_on_the_results": {"notes": ["The crystal lies 15 meV per atom above another structure of this formula, one from OQMD in space group Cmcm. That structure has a formation energy of −1.320 eV per atom and 18.1 Å³ per atom, and is listed with 8 atoms in its primitive cell. On its own mesh of k-points, that structure's gap is zero in r²SCAN.", "The relaxed crystal is itself among the listed phases, one from the Materials Project, and the Materials Project or the COD lists a sample in its space group.", "No lower state came from starting with parallel spins."]}, "run_times": {"relaxation_and_ground_state": ["Our DFT code, r²SCAN single point, 4 runs (2 atoms): from 1 s (1,458 k-points, light settings) to 6 s (1,458 k-points, spin-polarised, light settings) on 4 vCPUs, summing to 11 s.", "Our DFT code, r²SCAN relaxation, 2 runs (2 atoms, 4 steps): 4 s (2,916 k-points) and 7 s (5,488 k-points) on 4 vCPUs (AMD EPYC).", "Our DFT code, r²SCAN single point with band energies (2 atoms, 1,372 k-points, bands at 204 k-points): 3 s on 4 vCPUs (Intel Xeon).", "Our DFT code, r²SCAN single point with density of states (2 atoms, 4,000 k-points): 3 s on 4 vCPUs (AMD EPYC).", "Our DFT code, r²SCAN+SOC single point with density of states (2 atoms, 4,000 k-points): 14 s on 4 vCPUs (AMD EPYC).", "Together these used 2.8 vCPU-minutes."]}}